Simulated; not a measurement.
{"formula": "SnS", "space_group": "Amm2", "property": "electric field gradients and quadrupole couplings", "method": {"name": "r²SCAN+rVV10", "program": "dft", "known_error": "In our tests on 74 crystals, 83 quadrupole couplings of various elements lay typically 10% from the measured ones, and within 25% four times in five, though small ones can be far off."}, "notes": ["The gradients are for atoms at rest. Vzz is the tensor's principal value of largest size. A coupling is the size of eQVzz/h, for the isotope's tabulated quadrupole moment Q (Stone, IAEA, INDC(NDS)-0833, 2021). A site's number counts its element's sites in the structure's order.", "Spin–orbit coupling is left out, which can move the gradients at and beside Sn. In our tests it moved some heavy elements' by next to nothing, and Bi's in Bi₂Se₃ by over half."], "caution": "Some of these results are doubtful; see the notes after them.", "values": {"sites": {"Sn1": {"Vzz_1e21_V_per_m2": -9.23, "asymmetry": 0.02}, "Sn2": {"Vzz_1e21_V_per_m2": 14.4, "asymmetry": 0.82}, "S1": {"Vzz_1e21_V_per_m2": 3.47, "asymmetry": 0.76, "Vzz_axis": "along b (towards a neighbouring Sn)", "isotope": "33S", "quadrupole_coupling_size_MHz": 5.82, "highest_NQR_line_MHz": 3.18}, "S2": {"Vzz_1e21_V_per_m2": -5.0, "asymmetry": 0.48, "Vzz_axis": "at 79° to its shortest bond (to Sn)", "isotope": "33S", "quadrupole_coupling_size_MHz": 8.4, "highest_NQR_line_MHz": 4.36}}}, "structure": {"cell": {"a": 3.914, "b": 9.402, "c": 8.357}, "sites": [["Sn", "2a", 0, 0, 0], ["Sn", "4e", 0.5, 0.2137, 0.2483], ["S", "2b", 0.5, 0, 0.7865], ["S", "4d", 0, 0.2049, 0.4513]], "relaxed_in": "r²SCAN+rVV10", "starting_structure": "a calculated one from the Alexandria database"}, "ground_state": {"method": "r²SCAN+rVV10", "program": "dft", "energy_above_hull_meV_per_atom": 96, "magnetic_order": "none"}, "notes_on_the_results": {"notes": ["By Löwdin's projections, S1's p orbital along the axis of Vzz holds 1.46 electrons, and the two across it 1.55 each on average; S2's p orbital along the axis of Vzz holds 1.64 electrons, and the two across it 1.48 each on average. These counts move charge from anions to cations, so they compare only between sites with like neighbours, and to about 0.03 electron. In our tests an imbalance of under 0.2 electron followed the gradient poorly.", "At Sn1 and Sn2, a coarser mesh of k-points may change the gradient by up to a quarter, or by 0.04 × 10²¹ V/m² where it is small.", "Where the asymmetry is near 1, Vzz's sign and axis say little.", "The remaining notes are on the crystal's structure and ground state.", "The crystal lies 96 meV per atom above another structure of this formula, a measured one (COD 8104281) in space group Pnma."]}, "run_times": {"this_property": ["r²SCAN+rVV10 single point with electric field gradients, 2 runs (6 atoms): 12 s (1,200 k-points) and 18 s (2,600 k-points) on 16 vCPUs (AMD EPYC).", "r²SCAN+rVV10 single point (6 atoms, 576 k-points): 33 s on 4 vCPUs (Intel Xeon).", "Together these used 10 vCPU-minutes."]}}